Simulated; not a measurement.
{"formula": "RuSbAs", "space_group": "Pmn2_1", "property": "relaxed structure and formation energy", "method": {"name": "r²SCAN", "program": "dft", "known_error": "On compounds other than oxides and halides in our tests, it missed measured formation enthalpies by 0.06 eV per atom and volumes by 1.6% on average. Its competing phases and elements may have used any of our builds. Put on one zero, their energies agreed within 0.13 meV per atom in nine of ten, but about one magnetic run in fifty ended in another state."}, "notes": ["A learned potential took the relaxation's first steps, and DFT finished it. No distortion of lower symmetry was looked for, except any that an order of spins or orbitals brings, so the crystal may be unstable against one.", "The values with spin–orbit coupling rest on a further run, with no atom moved. All the others leave it out.", "The hull is built from a list of measured and predicted phases of these elements, in the same method. Most of those were relaxed by a learned potential and then loosely by DFT, which in a few left the potential's cell as it was.", "In our tests the cohesive energies of 22 transition metals missed by 0.4 eV per atom on average, and a compound carries its elements' errors in proportion."], "caution": "Some of these results are doubtful; see the notes after them.", "structure": {"cell": {"a": 3.114, "b": 6.466, "c": 5.705}, "sites": [["Ru", "2a", 0, 0.2333, 0], ["Sb", "2a", 0, 0.616, 0.1622], ["As", "2a", 0, 0.8903, 0.8082]], "relaxed_in": "r²SCAN", "before_relaxation": {"source": "a calculated one from the Open Quantum Materials Database", "space_group": "Pmn2_1", "cell": {"a": 3.121, "b": 6.485, "c": 5.75}, "sites": [["Ru", "2a", 0, 0.2332, 0], ["Sb", "2a", 0, 0.6146, 0.163], ["As", "2a", 0, 0.8907, 0.8081]]}}, "values": {"formation_energy_eV_per_atom": -0.342, "energy_above_hull_meV_per_atom": 27, "cohesive_energy_eV_per_atom": 4.25, "band_gap_eV": 0.18, "gap_is_direct": false, "least_direct_gap_eV": 0.56, "density_g_per_cm3": 8.61, "volume_Å3_per_atom": 19.15, "magnetic_order": "none", "formation_energy_with_spin_orbit_eV_per_atom": -0.34, "band_gap_with_spin_orbit_eV": 0.14, "least_direct_gap_with_spin_orbit_eV": 0.49, "dimensions_of_bonding": 3, "is_polar": true, "nearest_neighbours_Å": {"Ru–As": 2.47, "Ru–Sb": 2.64}, "neighbours": {"Ru": "3 As (1 at 2.47 and 2 at 2.48 Å), 3 Sb (1 at 2.64 and 2 at 2.66 Å) and 2 Ru at 3.11 Å", "Sb": "3 Ru (1 at 2.64 and 2 at 2.66 Å), 1 As at 2.69 Å and 2 Sb at 3.11 Å", "As": "3 Ru (1 at 2.47 and 2 at 2.48 Å) and 1 Sb at 2.69 Å"}, "lowest_mixture_of_other_formulas": [{"formula": "RuAs2", "space_group": "Pnnm", "share_of_atoms": 0.5, "formation_energy_eV_per_atom": -0.451, "structure_is_from": "the Materials Project"}, {"formula": "RuSb2", "space_group": "Pnnm", "share_of_atoms": 0.5, "formation_energy_eV_per_atom": -0.286, "structure_is_from": "the Materials Project"}], "energy_above_that_mixture_meV_per_atom": 27}, "measured": ["Measured on RuAsSb (loellingite, Pnnm): density 8.45 g/cm³ (298 K)."], "notes_on_the_results": {"notes": ["With a gap as narrow as this crystal's, r²SCAN can put the wrong valley lowest, as it does in Ge.", "Through its 3 As, Ru shares corners with 6 Ru (Ru–As–Ru 78 to 127°). That count leaves out Sb.", "The formation energy is relative to hcp Ru, rhombohedral Sb and black As (not its usual form).", "Another structure of this formula, one from the Materials Project in space group P2/m, lies 75 meV per atom above the crystal.", "No moments survive from a start with parallel spins.", "The band gap is indirect, from a point near k = (0.19, 0.43, 0) to a point near k = (0.28, 0, 0). The least direct gap lies at a point near k = (0.26, 0.31, 0). Here k is in the reciprocal axes of the conventional cell.", "In r²SCAN, a gap as narrow as this crystal's is often half the real one, or less."]}, "run_times": {"relaxation_and_ground_state": ["The learned potential PET-MAD, first guess at the structure, which DFT may not use (6 atoms): 9 s on 4 vCPUs (AMD EPYC).", "r²SCAN single point, 6 runs (6 atoms): from 8 s (108 k-points, light settings) to 20 s (384 k-points) on 4 vCPUs (Intel Xeon), summing to 85 s.", "r²SCAN relaxation (6 atoms, 168 k-points, 6 steps): 25 s on 4 vCPUs (Intel Xeon).", "r²SCAN single point with band energies, 4 runs (6 atoms, 200 k-points): from 13 s (bands at 13 k-points) to 33 s (bands at 212 k-points) on 4 vCPUs (Intel Xeon), summing to 75 s.", "r²SCAN+SOC single point with band energies (6 atoms, 108 k-points, bands at 16 k-points): 40 s on 4 vCPUs (Intel Xeon).", "Together these used 16 vCPU-minutes."]}}